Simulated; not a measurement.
{"case": "Cu as an interstitial at the interface of AlAs on GaAs(001)", "method": "The results below are calculated by density functional theory, and not measured. Each follows the name of its functional. The learned potential PET-MAD relaxed 81 starting structures. From its lowest, the roomiest holes, forms found in other regions and displacements of the best, r²SCAN in our DFT code (PAW, 500 eV, Gaussian smearing of 0.1 eV) relaxed 36 to 0.02 eV/Å on a shifted 3×3 k-mesh, and gave the listed sites' values on 7×7. The cell keeps the clean superlattice's size. HSE06, also in our DFT code, ran on the whole cell at r²SCAN's structures. Its value is its difference from r²SCAN on 2×2, added to r²SCAN's. Taking that on 2×2 with another shift instead moves the energies and shifts that are given by up to 0.02 eV. Band edges are the bulk crystal's in the same functional, placed in the cell by the potential at its atoms. For the lower density, only each region's lowest site, and any undistorted rival of a distorted one, were relaxed again by r²SCAN in a wider cell, with spin where they had it and values on 4×4. The meshes leave a change of under about 0.03 eV between the densities unresolved. A site has spin only where a moment is given. Nothing has spin–orbit coupling.", "check_against_measurements": "Eight partition energies, of B, P and As between Si or Ge and SiGe and of Be and Zn at junctions on GaAs and InP, were compared with values worked out from measured concentrations, after scaling to the measured alloy where that differed. r²SCAN had the preferred side right in all eight and missed them by 0.05 eV (root mean square), and HSE06 by 0.07 eV, against 0.12 eV for guessing no preference. Arsenic was tested only against Ge, and the values on Si are means over two ordered alloys, of which that with 25% Ge gave P no preference. No measurement tested the segregation energies to the interface itself, the shifts, the offsets, any interstitial, any other dopant or host, or any other sort of junction.", "numerical_checks": "In 13 cases at such junctions, r²SCAN single points in VASP came within 0.02 eV of our DFT code's for one segregation energy each and any shift, and a finer k-mesh moved those by up to 0.02 eV. A longer search found no lower site for that energy. In eight more, with Li, Na, Cu, Br, Tl, Pb, Sc and Cd, r²SCAN in VASP came within 0.03 eV.", "limits": "This is one ordered interface at 0 K, with one dopant atom in each cell. It has no steps, dislocations, vacancies, clusters or second phases, which can dominate a real sample, and nothing tests whether so much of the dopant would dissolve.", "interface": "Calculated figures here are r²SCAN's, unless another method is named. The cell is a coherent (001) superlattice of 28 Å of GaAs and 28 Å of AlAs, in the zinc-blende structure, at r²SCAN's lattice constant of GaAs (a = 5.667 Å). The AlAs is compressed by 0.2% in the plane. The two crystals share a plane of As at each interface, which is counted with the crystal below it. The atoms and the period were relaxed in r²SCAN from the ideal lattice's sites. No intermixed or stepped interface was tried, and there are no dislocations.", "definitions": "The segregation energy is that of the cell with Cu on the lowest site found at the interface, less that with it on the lowest found in one side's interior, both as an interstitial. It is negative where the dopant prefers the interface, which reaches from about 3.6 Å under the boundary to 3.6 Å over it. The boundary is the height at which GaAs, below, meets AlAs. The energies in sites count from that lowest site at the interface. Every cell is neutral and has one dopant, so in an interior too the dopants form a sheet. Its carriers can pass to the other side, 1 to 2 nm away, so that reference isn't a bulk crystal's at a set Fermi level. The shift is the rise that the dopant gives to the bands of AlAs against those of GaAs, from the electrostatic potential at each side's deep atoms, followed along its slope to the boundary. Only one of the cell's two interfaces is doped. An offset is the edge of AlAs less that of GaAs. It wasn't tried in place of Ga, As or Al, where it may lie lower.", "dopant_density_in_1e14_per_cm2": 1.56, "segregation_energy_eV": {"from the interior of GaAs": {"r2SCAN": -0.16, "HSE06": -0.15}, "from the interior of AlAs": {"r2SCAN": 0.0, "HSE06": 0.01}}, "band_offset_shift_eV": {"r2SCAN": null, "HSE06": null}, "lowest_site_at_the_interface": {"relaxed_in": "r2SCAN", "place": "the interface", "sort": "as an interstitial", "height_over_the_boundary_A": 3.0, "neighbours": "4 Al at 2.46 to 2.73 Å and 3 As at 2.59 to 2.67 Å"}, "partition_energy_eV": {"inside AlAs less inside GaAs": {"r2SCAN": -0.17, "HSE06": -0.16}}, "band_offsets_eV": {"r2SCAN": {"clean": {"valence": -0.5, "conduction": 0.34}}, "HSE06": {"clean": {"valence": -0.5, "conduction": 0.22}}}, "at_a_lower_density_in_r2SCAN": {"dopant_density_in_1e14_per_cm2": 0.78, "segregation_energy_eV": {"from the interior of GaAs": -0.1, "from the interior of AlAs": 0.01}, "band_offset_shift_eV": null, "neighbours_at_the_interface": "4 Al at 2.45 to 2.82 Å and 3 As at 2.59 to 2.61 Å"}, "sites": [{"relaxed_in": "r2SCAN", "place": "the interior of GaAs", "sort": "as an interstitial", "height_over_the_boundary_A": -15.6, "neighbours": "4 As at 2.50 Å and 6 Ga at 2.86 to 2.87 Å", "counts_as_the_interface": false, "energy_eV": {"r2SCAN": 0.16, "HSE06": 0.15}}, {"relaxed_in": "r2SCAN", "place": "the interior of GaAs", "sort": "as an interstitial", "height_over_the_boundary_A": -12.7, "neighbours": "4 As at 2.50 Å and 6 Ga at 2.85 to 2.87 Å", "counts_as_the_interface": false, "energy_eV": {"r2SCAN": 0.16}}, {"relaxed_in": "r2SCAN", "place": "the interface", "sort": "as an interstitial", "height_over_the_boundary_A": 1.5, "neighbours": "4 As at 2.48 to 2.54 Å, 5 Al at 2.75 to 2.86 Å and 1 Ga at 3.01 Å", "counts_as_the_interface": true, "energy_eV": {"r2SCAN": 0.03}, "band_offset_shift_eV": {"r2SCAN": null}}, {"relaxed_in": "r2SCAN", "place": "the interface", "sort": "as an interstitial", "height_over_the_boundary_A": 2.7, "neighbours": "4 Al at 2.46 to 2.70 Å and 3 As at 2.61 to 2.70 Å", "counts_as_the_interface": true, "energy_eV": {"r2SCAN": 0.0, "HSE06": 0.0}, "band_offset_shift_eV": {"r2SCAN": null, "HSE06": null}}, {"relaxed_in": "r2SCAN", "place": "the interface", "sort": "as an interstitial", "height_over_the_boundary_A": 2.9, "neighbours": "4 Al at 2.47 to 2.53 Å and 5 As at 2.75 to 2.92 Å", "counts_as_the_interface": true, "energy_eV": {"r2SCAN": 0.01}, "band_offset_shift_eV": {"r2SCAN": null}}, {"relaxed_in": "r2SCAN", "place": "the interface", "sort": "as an interstitial", "height_over_the_boundary_A": 3.0, "neighbours": "4 Al at 2.46 to 2.73 Å and 3 As at 2.59 to 2.67 Å", "counts_as_the_interface": true, "energy_eV": {"r2SCAN": 0.0, "HSE06": 0.0}, "band_offset_shift_eV": {"r2SCAN": null, "HSE06": null}}, {"relaxed_in": "r2SCAN", "place": "the interior of AlAs", "sort": "as an interstitial", "height_over_the_boundary_A": 14.0, "neighbours": "4 Al at 2.45 to 2.75 Å and 3 As at 2.59 to 2.66 Å", "counts_as_the_interface": false, "energy_eV": {"r2SCAN": 0.0, "HSE06": -0.01}}, {"relaxed_in": "r2SCAN", "place": "the interior of AlAs", "sort": "as an interstitial", "height_over_the_boundary_A": 14.4, "neighbours": "4 Al at 2.46 to 2.75 Å and 3 As at 2.59 to 2.66 Å", "counts_as_the_interface": false, "energy_eV": {"r2SCAN": 0.0}}], "change_in_an_electrons_potential_energy": {"about": "In r²SCAN, with the dopant on that lowest site: the median over the other atoms in slices of 4 Å, against the deep atoms of GaAs.", "height_over_the_boundary_A": [-25, -22, -18, -14, -10, -6, -2, 1, 6, 10, 14, 18, 22, 26, 28], "eV": [-0.01, 0.0, 0.0, 0.0, 0.0, 0.0, 0.0, -0.06, -0.06, -0.04, -0.02, -0.02, -0.01, -0.01, -0.01]}, "why_null": ["For r²SCAN's shift, HSE06's shift, the lower density's shift and a shift in sites: the doped cell has a partly filled band or bent bands, so that the shift depends on where it's read."], "structures": {"about": "Cartesian positions in Å, both relaxed in r²SCAN. The doped one has the lowest site at the interface, and began with the dopant displaced on a site that was already among the lowest. Atoms count from 1.", "cell": [[8.0147, 0.0, 0.0], [0.0, 8.0147, 0.0], [0.0, 0.0, 56.7718]], "boundary_z": 27.62, "clean": ["Ga -0.001 -0.002 0.704", "Ga -0.001 4.006 0.704", "Ga 4.006 -0.002 0.704", "Ga 4.007 4.006 0.704", "As 2.003 -0.002 2.121", "As 2.003 4.005 2.121", "As 6.010 -0.002 2.120", "As 6.010 4.005 2.121", "Ga 2.002 2.001 3.537", "Ga 2.002 6.009 3.536", "Ga 6.009 2.002 3.537", "Ga 6.010 6.009 3.536", "As -0.002 2.002 4.952", "As -0.002 6.009 4.953", "As 4.005 2.003 4.953", "As 4.006 6.010 4.952", "Ga -0.002 -0.002 6.369", "Ga -0.003 4.005 6.369", "Ga 4.004 -0.001 6.369", "Ga 4.004 4.007 6.369", "As 2.001 0.000 7.786", "As 2.001 4.007 7.786", "As 6.008 0.000 7.785", "As 6.008 4.008 7.785", "Ga 1.999 2.004 9.203", "Ga 2.000 6.011 9.202", "Ga 6.006 2.004 9.202", "Ga 6.007 6.011 9.202", "As -0.005 2.006 10.618", "As -0.004 6.013 10.618", "As 4.003 2.006 10.619", "As 4.004 6.014 10.618", "Ga -0.006 0.002 12.034", "Ga -0.006 4.010 12.035", "Ga 4.001 0.003 12.035", "Ga 4.001 4.011 12.035", "As 1.997 0.006 13.452", "As 1.998 4.013 13.452", "As 6.005 0.006 13.451", "As 6.005 4.013 13.451", "Ga 1.996 2.009 14.869", "Ga 1.997 6.017 14.868", "Ga 6.003 2.010 14.867", "Ga 6.005 6.017 14.868", "As -0.009 2.012 16.284", "As -0.007 6.018 16.284", "As 4.000 2.010 16.284", "As 4.001 6.019 16.284", "Ga -0.007 0.007 17.700", "Ga -0.007 4.015 17.701", "Ga 4.000 0.007 17.702", "Ga 4.000 4.014 17.700", "As 1.996 0.008 19.118", "As 1.997 4.015 19.118", "As 6.005 0.008 19.117", "As 6.003 4.016 19.117", "Ga 1.999 2.011 20.534", "Ga 1.999 6.019 20.534", "Ga 6.005 2.012 20.533", "Ga 6.006 6.020 20.534", "As -0.005 2.010 21.950", "As -0.005 6.018 21.950", "As 4.003 2.010 21.950", "As 4.003 6.017 21.951", "Ga -0.002 0.006 23.367", "Ga -0.002 4.014 23.366", "Ga 4.005 0.006 23.367", "Ga 4.005 4.013 23.367", "As 2.002 0.004 24.782", "As 2.001 4.011 24.782", "As 6.009 0.003 24.782", "As 6.009 4.012 24.782", "Ga 2.006 2.007 26.199", "Ga 2.006 6.014 26.198", "Ga 6.014 2.007 26.198", "Ga 6.013 6.014 26.199", "As 0.002 2.005 27.621", "As 0.003 6.012 27.620", "As 4.010 2.005 27.621", "As 4.009 6.013 27.621", "Al 0.005 0.001 29.037", "Al 0.005 4.009 29.037", "Al 4.012 0.001 29.038", "Al 4.012 4.008 29.037", "As 2.008 -0.002 30.459", "As 2.008 4.005 30.459", "As 6.016 -0.002 30.459", "As 6.016 4.006 30.459", "Al 2.010 2.001 31.881", "Al 2.010 6.008 31.881", "Al 6.017 2.002 31.881", "Al 6.017 6.009 31.881", "As 0.006 2.000 33.304", "As 0.006 6.007 33.303", "As 4.014 1.999 33.304", "As 4.014 6.007 33.304", "Al 0.007 -0.004 34.725", "Al 0.006 4.004 34.726", "Al 4.014 -0.004 34.726", "Al 4.013 4.003 34.726", "As 2.010 -0.005 36.148", "As 2.010 4.002 36.148", "As 6.018 -0.005 36.148", "As 6.017 4.002 36.148", "Al 2.009 1.999 37.570", "Al 2.009 6.006 37.570", "Al 6.017 1.998 37.570", "Al 6.016 6.006 37.570", "As 0.005 1.999 38.992", "As 0.005 6.006 38.992", "As 4.013 1.999 38.992", "As 4.012 6.006 38.992", "Al 0.003 -0.005 40.415", "Al 0.003 4.003 40.414", "Al 4.011 -0.005 40.414", "Al 4.011 4.002 40.414", "As 2.007 -0.004 41.837", "As 2.007 4.003 41.836", "As 6.014 -0.004 41.837", "As 6.014 4.003 41.836", "Al 2.005 1.999 43.259", "Al 2.005 6.006 43.259", "Al 6.012 2.000 43.259", "Al 6.012 6.007 43.259", "As 0.001 2.001 44.681", "As 0.001 6.008 44.681", "As 4.009 2.000 44.681", "As 4.009 6.008 44.681", "Al -0.001 -0.003 46.103", "Al -0.001 4.005 46.103", "Al 4.007 -0.003 46.103", "Al 4.007 4.004 46.103", "As 2.002 -0.001 47.525", "As 2.003 4.005 47.525", "As 6.011 -0.002 47.526", "As 6.010 4.006 47.525", "Al 2.002 2.002 48.948", "Al 2.002 6.009 48.947", "Al 6.009 2.002 48.948", "Al 6.010 6.010 48.948", "As -0.002 2.003 50.370", "As -0.001 6.010 50.370", "As 4.006 2.003 50.370", "As 4.006 6.010 50.370", "Al -0.001 -0.001 51.793", "Al -0.001 4.007 51.792", "Al 4.006 -0.001 51.792", "Al 4.006 4.007 51.792", "As 2.002 -0.001 53.215", "As 2.002 4.007 53.215", "As 6.009 -0.001 53.215", "As 6.010 4.006 53.215", "Al 2.002 2.003 54.637", "Al 2.002 6.010 54.637", "Al 6.010 2.003 54.637", "Al 6.010 6.010 54.637", "As -0.002 2.002 56.054", "As -0.001 6.009 56.054", "As 4.006 2.002 56.054", "As 4.006 6.010 56.054"], "doped": ["Ga -0.010 0.021 0.704", "Ga -0.010 4.029 0.704", "Ga 3.998 0.021 0.704", "Ga 3.998 4.029 0.704", "As 1.994 0.019 2.119", "As 1.994 4.027 2.119", "As 6.001 0.019 2.119", "As 6.001 4.027 2.119", "Ga 1.994 2.022 3.533", "Ga 1.994 6.030 3.533", "Ga 6.001 2.022 3.533", "Ga 6.001 6.030 3.533", "As -0.010 2.020 4.948", "As -0.010 6.028 4.948", "As 3.998 2.020 4.948", "As 3.998 6.028 4.948", "Ga -0.010 0.016 6.363", "Ga -0.010 4.023 6.363", "Ga 3.998 0.016 6.363", "Ga 3.998 4.023 6.363", "As 1.994 0.014 7.778", "As 1.994 4.021 7.778", "As 6.002 0.014 7.778", "As 6.002 4.021 7.778", "Ga 1.994 2.017 9.193", "Ga 1.994 6.025 9.193", "Ga 6.002 2.017 9.193", "Ga 6.002 6.025 9.193", "As -0.009 2.015 10.608", "As -0.009 6.023 10.608", "As 3.998 2.015 10.608", "As 3.998 6.023 10.608", "Ga -0.009 0.011 12.023", "Ga -0.009 4.018 12.023", "Ga 3.998 0.011 12.023", "Ga 3.998 4.018 12.023", "As 1.994 0.009 13.439", "As 1.994 4.017 13.438", "As 6.002 0.009 13.439", "As 6.002 4.017 13.438", "Ga 1.995 2.013 14.853", "Ga 1.994 6.019 14.854", "Ga 6.001 2.012 14.853", "Ga 6.002 6.019 14.854", "As -0.009 2.010 16.267", "As -0.009 6.016 16.269", "As 3.998 2.011 16.269", "As 3.998 6.018 16.269", "Ga -0.009 0.007 17.682", "Ga -0.009 4.011 17.684", "Ga 3.998 0.007 17.683", "Ga 3.998 4.014 17.685", "As 1.994 0.005 19.097", "As 1.994 4.011 19.100", "As 6.002 0.005 19.097", "As 6.002 4.011 19.100", "Ga 1.996 2.006 20.515", "Ga 1.992 6.016 20.512", "Ga 6.000 2.006 20.516", "Ga 6.004 6.016 20.512", "As -0.009 2.009 21.928", "As -0.009 6.020 21.930", "As 3.998 1.996 21.934", "As 3.998 6.011 21.921", "Ga -0.009 0.009 23.348", "Ga -0.009 4.013 23.341", "Ga 3.998 -0.012 23.352", "Ga 3.998 4.009 23.335", "As 1.992 -0.003 24.766", "As 1.998 4.013 24.750", "As 6.004 -0.003 24.766", "As 5.998 4.013 24.750", "Ga 2.002 2.012 26.161", "Ga 1.986 6.005 26.176", "Ga 5.994 2.012 26.161", "Ga 6.009 6.004 26.176", "As -0.009 1.965 27.573", "As -0.009 5.888 27.619", "As 3.998 2.056 27.603", "As 3.998 6.051 27.583", "Al -0.009 -0.084 28.938", "Al -0.009 3.882 29.124", "Al 3.998 0.043 28.998", "Al 3.998 4.076 29.021", "As 2.010 0.033 30.456", "As 2.036 4.068 30.483", "As 5.986 0.033 30.456", "As 5.960 4.068 30.483", "Al 2.069 2.080 31.927", "Al 2.017 6.063 31.902", "Al 5.927 2.080 31.927", "Al 5.978 6.063 31.903", "As -0.010 2.048 33.332", "As -0.009 6.063 33.305", "As 3.998 2.030 33.409", "As 3.998 6.053 33.352", "Al -0.010 0.036 34.752", "Al -0.010 4.070 34.746", "Al 3.998 0.008 34.803", "Al 3.998 4.068 34.790", "As 1.982 0.035 36.188", "As 1.983 4.050 36.180", "As 6.014 0.035 36.188", "As 6.012 4.050 36.180", "Al 1.987 2.044 37.599", "Al 1.989 6.048 37.608", "Al 6.008 2.044 37.599", "Al 6.006 6.048 37.608", "As -0.010 2.041 39.026", "As -0.010 6.046 39.032", "As 3.998 2.042 39.013", "As 3.998 6.047 39.022", "Al -0.010 0.037 40.447", "Al -0.010 4.042 40.449", "Al 3.998 0.039 40.439", "Al 3.998 4.042 40.441", "As 1.996 0.036 41.862", "As 1.996 4.041 41.864", "As 5.999 0.036 41.862", "As 5.999 4.041 41.864", "Al 1.995 2.037 43.284", "Al 1.995 6.045 43.282", "Al 6.000 2.037 43.284", "Al 6.000 6.045 43.282", "As -0.010 2.036 44.702", "As -0.010 6.044 44.700", "As 3.997 2.036 44.704", "As 3.997 6.043 44.703", "Al -0.010 0.031 46.122", "Al -0.010 4.040 46.121", "Al 3.998 0.031 46.123", "Al 3.998 4.039 46.123", "As 1.993 0.030 47.542", "As 1.993 4.037 47.542", "As 6.002 0.030 47.542", "As 6.002 4.037 47.542", "Al 1.994 2.033 48.962", "Al 1.994 6.040 48.962", "Al 6.002 2.033 48.962", "Al 6.001 6.040 48.962", "As -0.010 2.031 50.382", "As -0.010 6.038 50.382", "As 3.998 2.031 50.381", "As 3.998 6.038 50.381", "Al -0.010 0.027 51.802", "Al -0.010 4.034 51.802", "Al 3.998 0.027 51.801", "Al 3.998 4.034 51.801", "As 1.994 0.025 53.221", "As 1.994 4.032 53.221", "As 6.001 0.025 53.221", "As 6.001 4.032 53.221", "Al 1.994 2.028 54.641", "Al 1.994 6.035 54.641", "Al 6.001 2.028 54.641", "Al 6.001 6.035 54.641", "As -0.010 2.025 56.056", "As -0.010 6.033 56.056", "As 3.998 2.025 56.056", "As 3.998 6.033 56.056", "Cu -0.010 1.645 30.690"]}, "run_times": ["r²SCAN relaxation in our DFT code, 31 runs (160 to 161 atoms): 205 to 930 s each on 16 vCPUs (AMD EPYC).", "search of the dopant's sites with the learned potential PET-MAD (160 atoms): 218 s on 16 vCPUs (Intel Xeon).", "r²SCAN relaxation in our DFT code, 10 runs (161 to 321 atoms): 137 to 612 s each on 32 vCPUs (AMD EPYC).", "r²SCAN single point in our DFT code, 16 runs (160 to 161 atoms): 238 to 477 s each on 32 vCPUs (AMD EPYC).", "HSE06 single point in our DFT code (160 atoms): 223 s on 60 vCPUs (Intel Xeon).", "HSE06 single point in our DFT code, 9 runs (160 to 161 atoms): 149 to 224 s each on 32 vCPUs (AMD EPYC).", "r²SCAN single point in our DFT code, 10 runs (160 to 161 atoms): 88 to 121 s each on 16 vCPUs (AMD EPYC).", "r²SCAN single point in our DFT code, 4 runs (320 to 321 atoms): 318 to 650 s each on 60 vCPUs (Intel Xeon).", "r²SCAN band edges of a bulk crystal in our DFT code, 4 runs (2 atoms): 2 to 7 s each on 16 vCPUs (AMD EPYC).", "HSE06 band edges of a bulk crystal in our DFT code, 2 runs (2 atoms): 8 to 9 s each on 16 vCPUs (AMD EPYC)."]}